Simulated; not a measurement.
{"formula": "CsBe2F5", "space_group": "P4_132", "property": "Bader charges", "method": {"name": "r²SCAN, with Bader's analysis of the density", "program": "our DFT code", "known_error": "In our tests on over 100 crystals, our DFT code's and VASP's mean charges of an element differed by 0.01 e in the median, and by about 0.3 e at most, in perchlorates, where our DFT code's match a calculation with all the electrons."}, "notes": ["A Bader charge is not an oxidation state: in a salt it's usually smaller, and in an alloy it also counts how the atoms share the space.", "Our own script averages the atoms' charges, and gives any maximum of the density on a bond between two like atoms of a non-metal or metalloid to those atoms.", "The remaining notes are on the crystal's structure and ground state.", "The gap of a halide in r²SCAN is typically 25 to 35% too narrow, by our tests."], "structure": {"cell": {"a": 7.894}, "sites": [["Cs", "4a", 0.375, 0.375, 0.375], ["Be", "8c", 0.1052, 0.1052, 0.1052], ["F", "8c", 0.7532, 0.7532, 0.7532], ["F", "12d", 0.125, 0.0428, 0.2928]], "relaxed_in": "r²SCAN", "starting_structure": "a measured one from the Crystallography Open Database"}, "values": {"mean_charges_e": {"Cs": 0.95, "Be": 1.78, "F": -0.9}, "mean_basin_volumes_Å3": {"Cs": 37.7, "Be": 1.3, "F": 16.5}}, "ground_state": {"method": "r²SCAN", "program": "our DFT code", "energy_above_hull_meV_per_atom": 0, "magnetic_order": "none"}, "notes_on_the_results": {"notes": ["The remaining notes are on the crystal's structure and ground state.", "An estimate puts this formula's other structure higher. It rests on a stored DFT result in VASP's r²SCAN+rVV10, shifted by a fit to the scale of our DFT code's r²SCAN. Only the shift depends on a structure that a learned potential relaxed."]}, "run_times": {"this_property": ["Our DFT code, r²SCAN single point with Bader charges (32 atoms, 5×5×5 k-mesh): 35 s on 4 vCPUs (AMD EPYC)."]}}